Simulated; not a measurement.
{"formula": "MgMn2F6", "space_group": "P4_2/mnm", "property": "orbital make-up of the electronic states", "method": {"name": "r²SCAN+U (U = 1.7 eV on Mn), with Löwdin's projections of the states", "program": "our DFT code", "known_error": "In our tests on eleven compounds of Cr to Ni, VASP's U, which acts on other orbitals than our DFT code's, gave the d states 1 to 9 points more of the valence edge, in one made the lowest empty state another band's, and moved the d states' centre up by up to 0.4 eV and the anion's p down by up to 0.6 in the five where those were compared, while another choice of orbitals often changes a share by 10 to 60% of itself."}, "notes": ["Our DFT code projects the states on free atoms' orbitals, made orthogonal by Löwdin's method, and our own script averages over energy, so counts and shares are approximate.", "A shell's centre is the mean energy of the middle 80% of its filled states, over all its element's atoms, and its marks are the means around their 10% and 90% points. Its count includes its share of the bonds, so a formally empty shell has one too.", "What a shell has below the lowest energy that is counted, as in the 2s bands of N, O and F, is left out, so its count can be short.", "Energies are from the valence-band top, and states are counted down to −12 eV. A shell may have gaps between its marks, so its centre is a mean and needn't be a level. Weight in a distant band can pull a mark far out, and the centre too.", "The U lowers the filled states of the shell that it acts on and raises the empty ones, so these figures depend on its size.", "The shares of the highest filled and the lowest empty state are means over any states that are degenerate with them. Those within 0.3 eV can differ, since a flatter band nearby can outweigh that state.", "The remaining notes are on the crystal's structure and ground state.", "In our tests on five chlorides and bromides, the gap in r²SCAN with a U was up to 1.5 eV too narrow. We have tested no fluoride, whose gap may be several eV too narrow.", "r²SCAN+U can choose the wrong magnetic order, or give one to a crystal that really has none."], "caution": "Some of these results are doubtful; see the notes after them.", "structure": {"cell": {"a": 4.803, "c": 9.665}, "sites": [["Mg", "2a", 0, 0, 0], ["Mn", "4e", 0, 0, 0.3338], ["F", "4f", 0.2934, 0.2934, 0], ["F", "8j", 0.3091, 0.3091, 0.3423]], "relaxed_in": "r²SCAN+U (U = 1.7 eV on Mn)", "starting_structure": "a guess, made by putting other elements into another crystal's structure, and relaxing or resizing it with learned potentials"}, "values": {"filled_shells": {"Mn 3d": {"electrons_per_atom": 5.1, "centre_eV": -1.71, "lower_mark_eV": -5.1, "upper_mark_eV": -0.2}, "F 2p": {"electrons_per_atom": 5.8, "centre_eV": -4.44, "lower_mark_eV": -5.8, "upper_mark_eV": -2.9}}, "shares_within_0.3_eV_of_the_valence_band_top_percent": {"Mn 3d": 71, "F 2p": 27, "the rest": 2}, "shares_within_0.3_eV_of_the_conduction_band_bottom_percent": {"F 2p": 2, "Mn 3d": 1, "the rest": 96}, "shares_of_the_highest_filled_state_percent": {"Mn 3d": 69, "F 2p": 30, "the rest": 2}, "shares_of_the_lowest_empty_state_percent": {"Mn 3d": 1, "F 2p": 1, "the rest": 98}}, "ground_state": {"method": "r²SCAN+U", "program": "our DFT code", "energy_above_hull_meV_per_atom": 6, "magnetic_order": "antiferromagnetic"}, "notes_on_the_results": {"notes": ["The rest of the states lies in shells that aren't named, such as most elements' outer s, or in no orbital, as between the atoms. At the conduction-band bottom it is so large that the named shells are a poor description. Most metals' empty p shells aren't projected on, so their neighbours' counts and shares take in part of that weight."]}, "run_times": {"this_property": ["Our DFT code, r²SCAN+U single point with density of states (18 atoms, 75 k-points, 864-point k-mesh for the density of states, spin-polarised): 44 s on 16 vCPUs (AMD EPYC)."]}}